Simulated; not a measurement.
{"formula": "Sr2CoScPO3", "space_group": "P4/nmm", "property": "magnetic ground state among collinear orders", "method": {"name": "r²SCAN", "program": "dft", "known_error": "On oxides and halides that come out as metals without a U in our tests, it told rightly whether a magnet has a net moment or is an antiferromagnet in 25 of 44, and gave moments to 32 of 38 that have no magnetic order."}, "notes": ["The moments are spins alone, and a site's is that within a sphere whose radius is about 0.4 of its atom's shortest bond.", "The polarisation is averaged over about 0.1 eV.", "Moments that are too large can reverse the polarisation's sign, as they do in iron.", "In our tests r²SCAN made most magnetic metals' net moments too large, a few by over half. A weak moment can be several times too large, and even a large one may not be real.", "Without a U, r²SCAN can turn an insulating oxide or halide with moments into a metal."], "caution": "Some of these results are doubtful; see the notes after them.", "structure": {"origin_choice": 2, "cell": {"a": 4, "c": 15.38}, "sites": [["Sr", "2c", 0.25, 0.25, 0.1771], ["Sr", "2c", 0.25, 0.25, 0.4117], ["Co", "2a", 0.75, 0.25, 0], ["Sc", "2c", 0.25, 0.25, 0.698], ["P", "2c", 0.25, 0.25, 0.9337], ["O", "2c", 0.25, 0.25, 0.5688], ["O", "4f", 0.75, 0.25, 0.279]], "relaxed_in": "r²SCAN", "starting_structure": "a calculated one from the Open Quantum Materials Database"}, "values": {"magnetic_order": "ferromagnetic", "kind_of_order_is_decided_in_this_method": false, "net_moment_μB_per_formula_unit": 0.62, "magnetisation_T": 0.059, "site_moments_μB": {"Co": 0.67}, "spin_polarisation_at_fermi_level_percent": 35, "list_of_orders": [{"order": "spins opposed in none of the Co–Co pairs at 2.83 Å and all at 15.38 Å", "energy_meV_per_magnetic_atom": 0.0}, {"order": "parallel spins", "energy_meV_per_magnetic_atom": 0}, {"order": "spins opposed in 1/4 of the Co–Co pairs at 2.83 Å and all at 15.38 Å (0.8 μB on Co)", "energy_meV_per_magnetic_atom": 25}, {"order": "spins opposed in 1/4 of the Co–Co pairs at 2.83 Å and none at 15.38 Å (0.8 μB on Co)", "energy_meV_per_magnetic_atom": 25}, {"order": "spins opposed in all of the Co–Co pairs at 2.83 Å and none at 15.38 Å (0.5 μB on Co)", "energy_meV_per_magnetic_atom": 107}]}, "ground_state": {"method": "r²SCAN", "program": "dft", "energy_above_hull_meV_per_atom": 0}, "notes_on_the_results": {"notes": ["By their coarse meshes of k-points, the list's energies can be several meV off.", "The magnetic order is undecided, since the lowest states are too close to rank with confidence. One of them has opposed spins and no net moment, and the values are for another.", "This is the lowest state found from 16 collinear starts. The list's distances and energies, per Co, are from rougher runs with fewer k-points, on the structure relaxed from parallel spins. With the full k-points, and relaxed only where that promised a gain, the best other state lies within 0.1 meV per Co of it. The list leaves out further states, from +58 up."]}}